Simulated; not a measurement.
{"formula": "Fe2RuIr6", "space_group": "P-1", "property": "altermagnetism and spin splitting", "method": {"name": "r²SCAN", "program": "dft", "known_error": "Its classing of a given order agreed with a second analysis for all 137 antiferromagnets in our tests, so it is as sure as the calculated order and structure."}, "notes": ["The values leave out spin–orbit coupling.", "The remaining notes are on the crystal's structure and ground state.", "r²SCAN puts the magnetic metals Cr, Fe and Co too low in energy beside many of their compounds, so one that has been made can seem unstable, most of all where that element is among its competing phases.", "r²SCAN can give a metal moments that are too large, or that the real one lacks, and can choose the wrong order."], "values": {"is_altermagnet": false, "largest_spin_moment_within_a_sphere_μB": 3.07}, "structure": {"cell": {"a": 4.68, "b": 4.663, "c": 6.726, "alpha": 76.4, "beta": 83.27, "gamma": 59.99}, "sites": [["Fe", "2i", 0.3317, 0.5587, 0.3329], ["Ru", "1a", 0, 0, 0], ["Ir", "2i", 0.0019, 0.7768, 0.6644], ["Ir", "2i", 0.3343, 0.3357, 0.9942], ["Ir", "2i", 0.3372, 0.1118, 0.6656]], "relaxed_in": "r²SCAN", "starting_structure": "a calculated one from the Alexandria database"}, "ground_state": {"method": "r²SCAN", "program": "dft", "energy_above_hull_meV_per_atom": 74, "magnetic_order": "antiferromagnetic"}, "notes_on_the_results": {"notes": ["In the calculated order, spins are parallel out to 3.80 Å, and opposed in half of the Fe–Fe pairs at 4.64 Å and in none at 4.67 Å. The real crystal's pattern can be another.", "It isn't an altermagnet, since a translation takes one spin's atoms to the other's, which makes the two spins' bands the same at every k-point. None of the orders that were searched is one."]}}